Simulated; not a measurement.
{"formula": "Nb14PtGa", "space_group": "Cmmm", "property": "relaxed structure and formation energy", "method": {"name": "r²SCAN", "program": "dft", "known_error": "On alloys and other crystals with few anions or none in our tests, it missed measured formation enthalpies by 0.05 eV per atom and volumes by 1.5% on average. Its competing phases and elements may have used any of our builds. Put on one zero, their energies agreed within 0.13 meV per atom in nine of ten, but about one magnetic run in fifty ended in another state."}, "notes": ["A learned potential took the relaxation's first steps, and DFT finished it. No distortion of lower symmetry was looked for, except any that an order of spins or orbitals brings, so the crystal may be unstable against one.", "The values with spin–orbit coupling rest on a further run, with no atom moved. All the others leave it out.", "The hull is built from a list of measured and predicted phases of these elements, in the same method. Most of those were relaxed by a learned potential and then loosely by DFT, which in a few left the potential's cell as it was.", "In our tests the cohesive energies of 22 transition metals missed by 0.4 eV per atom on average, and a compound carries its elements' errors in proportion.", "The states at the Fermi level are averaged over about 0.1 eV.", "A label such as Nb1 counts that element's sites, in the structure's order.", "The formation energy is relative to bcc Nb, fcc Pt and α-Ga.", "Our list of phases has no other structure of this formula, so none was compared."], "structure": {"cell": {"a": 6.779, "b": 9.124, "c": 9.111}, "sites": [["Nb", "2a", 0, 0, 0], ["Nb", "2b", 0.5, 0, 0], ["Nb", "4e", 0.25, 0.25, 0], ["Nb", "4f", 0.25, 0.25, 0.5], ["Nb", "8n", 0, 0.2462, 0.2588], ["Nb", "8o", 0.2537, 0, 0.2527], ["Pt", "2c", 0.5, 0, 0.5], ["Ga", "2d", 0, 0, 0.5]], "relaxed_in": "r²SCAN", "before_relaxation": {"source": "a calculated one from the Alexandria database", "space_group": "Cmmm", "cell": {"a": 6.828, "b": 9.2, "c": 9.139}, "sites": [["Nb", "2a", 0, 0, 0], ["Nb", "2b", 0.5, 0, 0], ["Nb", "4e", 0.25, 0.25, 0], ["Nb", "4f", 0.25, 0.25, 0.5], ["Nb", "8n", 0, 0.2465, 0.2577], ["Nb", "8o", 0.2535, 0, 0.2522], ["Pt", "2c", 0.5, 0, 0.5], ["Ga", "2d", 0, 0, 0.5]]}}, "values": {"formation_energy_eV_per_atom": -0.149, "energy_above_hull_meV_per_atom": 47, "cohesive_energy_eV_per_atom": 6.31, "band_gap_eV": 0.0, "states_at_fermi_level_per_eV_per_atom": 0.91, "unenhanced_sommerfeld_coefficient_mJ_per_K2_per_mol_of_atoms": 2.15, "density_g_per_cm3": 9.23, "volume_Å3_per_atom": 17.61, "magnetic_order": "none", "formation_energy_with_spin_orbit_eV_per_atom": -0.15, "band_gap_with_spin_orbit_eV": 0.0, "states_at_fermi_level_with_spin_orbit_per_eV_per_atom": 0.91, "dimensions_of_bonding": 3, "is_polar": false, "nearest_neighbours_Å": {"Nb–Nb": 2.78, "Nb–Pt": 2.8, "Nb–Ga": 2.84}, "neighbours": {"Nb1 and Nb2": "14 Nb (8 at 2.84 to 2.87 and 6 at 3.26 to 3.39 Å)", "Nb3": "14 Nb at 2.84 to 3.39 Å", "Nb4": "10 Nb (4 at 2.78, 4 at 3.21 and 2 at 3.39 Å), 2 Ga at 2.84 Å and 2 Pt at 2.84 Å", "Nb5": "12 Nb (8 at 2.78 to 2.90 and 4 at 3.26 to 3.39 Å), 1 Ga at 3.14 Å and 1 Pt at 3.19 Å", "Nb6": "1 Pt at 2.80 Å, 12 Nb at 2.83 to 3.44 Å and 1 Ga at 2.84 Å", "Pt": "12 Nb (4 at 2.80, 4 at 2.84 and 4 at 3.19 Å)", "Ga": "12 Nb (8 at 2.84 and 4 at 3.14 Å)"}, "shortest_distances_of_other_pairs_Å": {"Pt–Ga": 3.39}, "lowest_mixture_of_other_formulas": [{"formula": "Nb7Pt", "space_group": "F4_132", "share_of_atoms": 0.5, "formation_energy_eV_per_atom": -0.252, "structure_is_from": "our own calculations"}, {"formula": "Nb", "share_of_atoms": 0.344}, {"formula": "Nb3Ga2", "space_group": "P4/mbm", "share_of_atoms": 0.156, "formation_energy_eV_per_atom": -0.449, "structure_is_from": "the Materials Project"}], "energy_above_that_mixture_meV_per_atom": 47}, "notes_on_the_results": {"notes": ["No lower state came from starting with parallel or opposed spins."]}, "run_times": {"relaxation_and_ground_state": ["The learned potential PET-MAD, first guess at the structure, which DFT may not use (16 atoms): 8 s on 4 vCPUs (Intel Xeon).", "r²SCAN single point, 3 runs (16 atoms): from 22 s (32 k-points, spin-polarised) to 28 s (144 k-points, light settings) on 4 vCPUs (Intel Xeon), summing to 76 s.", "r²SCAN single point, 19 runs: from 7 s (16 atoms, 108 k-points, spin-polarised, light settings) to 49 s (32 atoms, 72 k-points, spin-polarised, light settings) on 16 vCPUs, summing to 5.4 min.", "r²SCAN relaxation (16 atoms, 144 k-points, 6 steps): 26 s on 16 vCPUs (Intel Xeon).", "r²SCAN single point with band energies (16 atoms, 144 k-points, bands at 140 k-points): 19 s on 16 vCPUs (Intel Xeon).", "r²SCAN single point with density of states (16 atoms, 108 k-points, 864-point k-mesh for the density of states): 24 s on 16 vCPUs (Intel Xeon).", "r²SCAN+SOC single point with density of states (16 atoms, 108 k-points, 864-point k-mesh for the density of states): 45 s on 16 vCPUs (Intel Xeon).", "Together these used 2.0 vCPU-hours."]}}